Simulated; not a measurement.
{"formula": "Cs2RuO3", "space_group": "P-62c", "property": "a calculation that gave no result", "of": {"calculation": "magnetocrystalline anisotropy", "settings": {"functional": "r2SCAN", "self-consistent": true}}, "method": {"name": "magnetocrystalline anisotropy, for the crystal as relaxed in r²SCAN+rVV10", "program": "dft"}, "notes": ["The remaining notes are on the crystal's structure and ground state.", "Without a U, the gap in r²SCAN+rVV10 of a compound with moments on an open d shell can be several times too narrow.", "r²SCAN+rVV10 can choose the wrong magnetic order, or give one to a crystal that really has none."], "caution": "The crystal's structure or ground state is in some doubt; see the notes after the results.", "structure": {"cell": {"a": 6.787, "c": 8.014}, "sites": [["Cs", "2a", 0, 0, 0], ["Cs", "2c", "1/3", "2/3", 0.25], ["Ru", "2d", "2/3", "1/3", 0.25], ["O", "6h", 0.3719, 0.1347, 0.25]], "relaxed_in": "r²SCAN+rVV10", "starting_structure": "a calculated one, made by putting other elements into a structure from the Materials Project or the Crystallography Open Database and relaxing it with the learned potential PET-OMat"}, "ground_state": {"method": "r²SCAN+rVV10", "program": "dft", "energy_above_hull_meV_per_atom": 25, "magnetic_order": "antiferromagnetic"}, "notes_on_the_results": {"notes": ["The anisotropy is not settled, since letting the spins cant changes it by more than their canting explains, as where the runs fill the orbitals in different ways. The finest k-mesh has 48 points, with a smearing of 0.05 eV.", "The remaining notes are on the crystal's structure and ground state.", "The ground state leaves out spin–orbit coupling, which is strong on Ru, and can change or remove the moments, and with them the order and any gap."]}, "run_times": {"this_calculation": ["r²SCAN single point with force-theorem magnetic anisotropy, stopped by an error (12 atoms, 48 k-points, spin-polarised): 14 s on 16 vCPUs (AMD EPYC).", "r²SCAN single point (12 atoms, 48 k-points, spin-polarised): 18 s on 4 vCPUs (AMD EPYC).", "pymatgen, Ewald sums of magnetic dipoles: 1 s on 4 vCPUs (AMD EPYC).", "r²SCAN+SOC single point, 4 runs (12 atoms, 48 k-points): 82 s to 2.9 min each on 16 vCPUs, summing to 7.3 min.", "Together these used 2.0 vCPU-hours."]}}